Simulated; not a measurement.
{"formula": "KTh2(PO4)3", "space_group": "C2/c", "property": "dielectric response", "method": {"name": "r²SCAN perturbation theory, at 0 K", "program": "dft", "known_error": "In our tests against measurements, in r²SCAN, electronic permittivities of main-group and closed-shell compounds were typically 4% too high (65 crystals)."}, "notes": ["The indices and the reflectance, at normal incidence, hold well below the gap and above the vibrations, and the polarisability is by Clausius and Mossotti's relation. A single permittivity is a mean over directions, and the single index and the reflectance follow from the mean electronic permittivity. The principal indices are listed lowest first, and the birefringence is their spread.", "Tensors have x along a and y in the plane of a and b, and a Born tensor is that of the atom at its site's listed position, with a row for each direction of the field. An element's sites are numbered in the structure's order.", "The listed frequencies are harmonic, at Γ and transverse, with each degenerate set given once, and a negative one is imaginary. Stability away from Γ wasn't calculated.", "The values leave out spin–orbit coupling.", "The remaining notes are on the crystal's structure and ground state.", "The gap in r²SCAN is typically 20 to 30% too narrow, by our tests."], "caution": "Some of these results are doubtful; see the notes after them.", "values": {"static_permittivity": null, "electronic_permittivity": 3.11, "ionic_permittivity": null, "refractive_index": 1.76, "principal_refractive_indices": [1.735, 1.771, 1.785], "birefringence": 0.05, "reflectance_below_the_gap": 0.076, "electronic_polarisability_Å3_per_formula_unit": 23.9, "static_permittivity_tensor": null, "electronic_permittivity_tensor": [[3.07, 0, 0.08], [0, 3.14, 0], [0.08, 0, 3.13]], "born_charges_e": [{"site": "K", "mean": 1.28, "tensor": [[1.38, 0, -0.02], [0, 1.35, 0], [-0.04, 0, 1.11]]}, {"site": "Th", "mean": 5.55, "tensor": [[5.19, -0.14, -0.11], [-0.2, 5.75, -0.07], [-0.05, 0.36, 5.71]]}, {"site": "P1", "mean": 3.42, "tensor": [[4.41, 0, 1.17], [0, 2.5, 0], [0.34, 0, 3.35]]}, {"site": "P2", "mean": 3.77, "tensor": [[3.19, -0.1, 0.24], [-0.02, 4.46, -0.07], [0.42, 0.29, 3.67]]}, {"site": "O1", "mean": -1.78, "tensor": [[-2.01, -0.11, -0.82], [-0.08, -1.26, 0.27], [-0.64, 0.28, -2.08]]}, {"site": "O2", "mean": -1.97, "tensor": [[-2.71, 0.62, 0.07], [0.47, -1.29, -0.3], [0.15, -0.33, -1.92]]}, {"site": "O3", "mean": -1.96, "tensor": [[-1.36, 0.41, -0.04], [0.41, -3.21, 0.64], [-0.1, 0.77, -1.32]]}, {"site": "O4", "mean": -1.96, "tensor": [[-1.11, 0.41, -0.22], [0.31, -3.26, 0.8], [-0.21, 0.82, -1.51]]}, {"site": "O5", "mean": -2.03, "tensor": [[-1.75, 0.48, 0.15], [0.51, -1.75, -0.62], [0.04, -0.66, -2.59]]}, {"site": "O6", "mean": -1.97, "tensor": [[-2.34, 0.39, 0.17], [0.51, -1.36, -0.39], [0.23, -0.39, -2.2]]}], "infrared_active_frequencies_cm-1": [-32, 81, 89, 102, 115, 135, 150, 151, 165, 180, 181, 188, 192, 203, 216, 222, 224, 233, 245, 248, 260, 261, 271, 293, 371, 381, 410, 451, 463, 488, 518, 530, 549, 559, 564, 579, 600, 628, 640, 932, 934, 948, 964, 972, 992, 1025, 1059, 1069, 1083, 1085, 1144], "permittivity_that_each_adds": null, "other_optical_frequencies_cm-1": [44, 61, 80, 94, 100, 105, 109, 122, 130, 139, 141, 162, 170, 171, 178, 184, 193, 208, 213, 218, 234, 238, 242, 256, 265, 289, 289, 379, 401, 419, 441, 477, 490, 525, 542, 553, 557, 572, 580, 612, 622, 623, 935, 948, 968, 980, 982, 1000, 1013, 1046, 1067, 1074, 1084, 1119], "highest_polar_longitudinal_frequency_cm-1": 1192}, "structure": {"cell": {"a": 17.691, "b": 6.862, "c": 8.155, "beta": 101.89}, "sites": [["K", "4e", 0, 0.0993, 0.25], ["Th", "8f", 0.1538, 0.4071, 0.0341], ["P", "4e", 0, 0.5995, 0.25], ["P", "8f", 0.1903, 0.0882, 0.6847], ["O", "8f", 0.0256, 0.2787, 0.9093], ["O", "8f", 0.0714, 0.4697, 0.2457], ["O", "8f", 0.1419, 0.0967, 0.1569], ["O", "8f", 0.154, 0.2534, 0.5713], ["O", "8f", 0.2027, 0.151, 0.8723], ["O", "8f", 0.2249, 0.4523, 0.3296]], "relaxed_in": "r²SCAN", "starting_structure": "a measured one from the Crystallography Open Database"}, "ground_state": {"method": "r²SCAN", "program": "dft", "energy_above_hull_meV_per_atom": 0, "magnetic_order": "none"}, "notes_on_the_results": {"notes": ["The static permittivity is too unsure to count as a result. A vibration at Γ is imaginary, at 32i cm⁻¹, so in r²SCAN the crystal would distort, unless zero-point motion or heat holds it. The ions' response holds only at a minimum. Moving the atoms along the vibration at 32i cm⁻¹ would lower the space group to Cc. From the electrons and the real vibrations alone, the static permittivity would be 10.0 along b, and from 9.47 to 12.0 in the plane of a and c, with a mean of 10.5. That leaves out a polar vibration that came out imaginary or at zero, so a real crystal's value may be far higher for a field along that vibration's dipole.", "The lowest optical vibration's kinetic energy is 95% K, and the highest one's 58% O and 42% P.", "The structure's symmetry forbids piezoelectricity."]}, "run_times": {"this_property": ["r²SCAN DFPT Γ-point phonons, permittivity and Born charges with their ground state (36 atoms, 30 k-points, further k-points of its own for the field's response): 2.3 min on 16 vCPUs (Intel Xeon)."]}}